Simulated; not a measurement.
{"formula": "Sr2Au7Ge", "space_group": "P-4m2", "property": "relaxed structure and formation energy", "method": {"name": "r²SCAN", "program": "dft", "known_error": "On alloys and other crystals with few anions or none in our tests, it missed measured formation enthalpies by 0.05 eV per atom and volumes by 1.5% on average. Its competing phases and elements may have used any of our builds. Put on one zero, their energies agreed within 0.13 meV per atom in nine of ten, but about one magnetic run in fifty ended in another state."}, "notes": ["A learned potential took the relaxation's first steps, and DFT finished it. No distortion of lower symmetry was looked for, except any that an order of spins or orbitals brings, so the crystal may be unstable against one.", "The values with spin–orbit coupling rest on a further run, with no atom moved. All the others leave it out.", "The hull is built from a list of measured and predicted phases of these elements, in the same method. Most of those were relaxed by a learned potential and then loosely by DFT, which in a few left the potential's cell as it was.", "In our tests the cohesive energies of 22 transition metals missed by 0.4 eV per atom on average, and a compound carries its elements' errors in proportion.", "The states at the Fermi level are averaged over about 0.1 eV.", "A label such as Au1 counts that element's sites, in the structure's order.", "The formation energy is relative to fcc Sr (ferromagnetic in r²SCAN, unlike the real metal; the moments lower that metal by about 8 meV per Sr atom), fcc Au and diamond Ge.", "Our list of phases has no other structure of this formula, so none was compared."], "values": {"formation_energy_eV_per_atom": -0.455, "energy_above_hull_meV_per_atom": 94, "cohesive_energy_eV_per_atom": 3.6, "band_gap_eV": 0.0, "states_at_fermi_level_per_eV_per_atom": 0.32, "unenhanced_sommerfeld_coefficient_mJ_per_K2_per_mol_of_atoms": 0.75, "density_g_per_cm3": 12.04, "volume_Å3_per_atom": 22.44, "magnetic_order": "none", "formation_energy_with_spin_orbit_eV_per_atom": -0.456, "band_gap_with_spin_orbit_eV": 0.0, "states_at_fermi_level_with_spin_orbit_per_eV_per_atom": 0.33, "dimensions_of_bonding": 3, "is_polar": false, "nearest_neighbours_Å": {"Au–Au": 2.67, "Au–Ge": 2.76, "Sr–Au": 3.25}, "neighbours": {"Sr": "14 Au (4 at 3.25, 4 at 3.28 and 6 at 3.80 Å) and 2 Ge at 3.80 Å", "Au1 and Au2": "8 Au at 2.81 to 2.98 Å and 4 Sr at 3.80 Å", "Au3": "4 Au at 2.76 Å, 4 Ge at 2.98 Å and 4 Sr at 3.80 Å", "Au4": "3 Au (1 at 2.67 and 2 at 2.76 Å), 2 Ge at 2.76 Å and 4 Sr at 3.28 Å", "Au5": "5 Au (1 at 2.67 and 4 at 2.81 Å) and 4 Sr at 3.25 Å", "Ge": "8 Au (4 at 2.76 and 4 at 2.98 Å) and 4 Sr at 3.80 Å"}, "lowest_mixture_of_other_formulas": [{"formula": "SrAu3Ge", "space_group": "P4/nmm", "share_of_atoms": 0.5, "formation_energy_eV_per_atom": -0.554, "structure_is_from": "the Materials Project"}, {"formula": "SrAu5", "space_group": "P6/mmm", "share_of_atoms": 0.4, "formation_energy_eV_per_atom": -0.482, "structure_is_from": "the Materials Project"}, {"formula": "SrAu2", "space_group": "Imma", "share_of_atoms": 0.1, "formation_energy_eV_per_atom": -0.793, "structure_is_from": "the Materials Project"}], "energy_above_that_mixture_meV_per_atom": 94}, "structure": {"cell": {"a": 4.212, "c": 12.646}, "sites": [["Sr", "2g", 0, 0.5, 0.25], ["Au", "1a", 0, 0, 0], ["Au", "1b", 0.5, 0.5, 0], ["Au", "1c", 0.5, 0.5, 0.5], ["Au", "2g", 0, 0.5, 0.6411], ["Au", "2g", 0, 0.5, 0.8526], ["Ge", "1d", 0, 0, 0.5]], "relaxed_in": "r²SCAN", "before_relaxation": {"source": "a calculated one from the Alexandria database", "space_group": "P-4m2", "cell": {"a": 4.21, "c": 13.025}, "sites": [["Sr", "2g", 0, 0.5, 0.2466], ["Au", "1a", 0, 0, 0], ["Au", "1b", 0.5, 0.5, 0], ["Au", "1c", 0.5, 0.5, 0.5], ["Au", "2g", 0, 0.5, 0.6436], ["Au", "2g", 0, 0.5, 0.8519], ["Ge", "1d", 0, 0, 0.5]]}}, "notes_on_the_results": {"notes": ["No lower state came from starting with parallel spins."]}, "run_times": {"relaxation_and_ground_state": ["The learned potential PET-MAD, first guess at the structure, which DFT may not use (10 atoms): 11 s on 4 vCPUs (AMD EPYC).", "r²SCAN single point, 5 runs (10 atoms): from 10 s (144 k-points, light settings) to 55 s (392 k-points) on 4 vCPUs (Intel Xeon), summing to 2.2 min.", "r²SCAN relaxation (10 atoms, 243 k-points, 5 steps): 20 s on 16 vCPUs (Intel Xeon).", "r²SCAN single point with band energies (10 atoms, 196 k-points, bands at 121 k-points): 33 s on 16 vCPUs (Intel Xeon).", "r²SCAN single point with density of states (10 atoms, 147 k-points, 1,176-point k-mesh for the density of states): 16 s on 16 vCPUs (Intel Xeon).", "r²SCAN+SOC single point with density of states (10 atoms, 147 k-points, 1,176-point k-mesh for the density of states): 77 s on 16 vCPUs (Intel Xeon).", "Together these used 48 vCPU-minutes."]}}